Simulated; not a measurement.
{"formula": "Ba5Sr2Ca5", "space_group": "C2/m", "property": "Bader charges", "method": {"name": "r²SCAN, with Bader's analysis of the density", "program": "our DFT code", "known_error": "In our tests on over 100 crystals, our DFT code's and VASP's mean charges of an element differed by 0.01 e in the median, and by about 0.3 e at most, in perchlorates, where our DFT code's match a calculation with all the electrons."}, "notes": ["Sites are numbered by element in the order of the structure's list, and are given only where an element's atoms differ by 0.05 e or more.", "A Bader charge is not an oxidation state: in a salt it's usually smaller, and in an alloy it also counts how the atoms share the space.", "Our own script averages the atoms' charges, and gives any maximum of the density on a bond between two like atoms of a non-metal or metalloid to those atoms.", "Electrons between the atoms, as in an electride, count as an atom's unless the density has a maximum there."], "caution": "The crystal's structure or ground state is in some doubt; see the notes after the results.", "structure": {"cell": {"a": 14.576, "b": 6.674, "c": 14.161, "beta": 109.93}, "sites": [["Ba", "2a", 0, 0, 0], ["Ba", "4i", 0.0904, 0, 0.7536], ["Ba", "4i", 0.1691, 0, 0.4977], ["Sr", "4i", 0.4158, 0, 0.7603], ["Ca", "2d", 0, 0.5, 0.5], ["Ca", "4i", 0.2556, 0, 0.2509], ["Ca", "4i", 0.3263, 0, 0.0065]], "relaxed_in": "r²SCAN", "starting_structure": "a calculated one from the Alexandria database"}, "values": {"mean_charges_e": {"Ba": 0.4, "Sr": 0.59, "Ca": -0.64}, "charges_of_unlike_sites_e": {"Ba1": 0.54, "Ba2": 0.38, "Ba3": 0.36, "Ca1": -0.55, "Ca2": -0.73, "Ca3": -0.59}, "mean_basin_volumes_Å3": {"Ba": 50.1, "Sr": 41.8, "Ca": 62.6}}, "ground_state": {"method": "r²SCAN", "program": "our DFT code", "energy_above_hull_meV_per_atom": 36, "magnetic_order": "antiferromagnetic", "kind_of_order_is_decided_in_this_method": false}, "notes_on_the_results": {"notes": ["The remaining notes are on the crystal's structure and ground state.", "The magnetic order is undecided, since the lowest states are too close to rank with confidence. Only some starts reach its moments, and DFT often gives such a metal moments that the real one lacks, so this one's may not be real."]}, "run_times": {"this_property": ["Our DFT code, r²SCAN single point with Bader charges (24 atoms, 96 k-points, spin-polarised): 11 min on 16 vCPUs (AMD EPYC).", "Our DFT code, r²SCAN single point with Bader charges (24 atoms, 96 k-points, spin-polarised): 17 min on 32 vCPUs (AMD EPYC).", "Our DFT code, r²SCAN single point with Bader charges, with its SCF unconverged (24 atoms, 96 k-points, spin-polarised): 12 min on 16 vCPUs (AMD EPYC).", "Together these used 15 vCPU-hours."]}}